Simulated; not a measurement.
{"material": "amorphous W₇₀Si₁₆P₁₄", "family": "amorphous metals", "design": {"base": "W", "second": "Si", "second_percent": 16, "third": "P", "third_percent": 14, "fourth": null, "fourth_percent": 0}, "nominal_atomic_percent": {"P": 14.0, "Si": 16.0, "W": 70.0}, "method": "The learned potential PET-MAD-S 1.6 cooled 6 melts of about 100 atoms (starting temperature 2900 to 3200 K) at 32 to 35 K/ps, with its pressure corrected to DFT's, to 45% of their starting temperature, and then to 300 K in a few ps. r²SCAN then relaxed each glass's atoms and volume at 0 K. So fast a quench leaves more disorder than a real glass has, and the composition may really crystallise or unmix. VASP then calculated the cells in r²SCAN at one k-point, without spin. A cell counts as relaxed if no force is over 0.15 eV/Å. For the moduli, our DFT code relaxed the atoms of each cell further, to a tolerance of 0.01 eV/Å, in r²SCAN at one k-point, at VASP's volume and with spin treated as in VASP. In the cells that gave moduli, no atom moved by more than 0.04 Å. Our DFT code then relaxed the atoms again under each of six strains, at ±1%. A cell gives no moduli if an atom then moves by over 0.15 Å. The cells that stay elastic may be stiffer than the others. One k-point is coarse for a metal, so a finer mesh could move the moduli either way. The moduli are Voigt's averages, an upper bound. Neighbours are counted within the mean of their solid-angle shells (but within 0.4 Å of the sum of their covalent radii for a pair of B or P with B, Si, P or Ge), and their means are over the atoms. The mean bond length averages each kind of bond's median. The formation energy is from the elements' crystals and molecules, whose runs had their own cutoff and k-meshes, with no correction.", "check_against_measurements": {"summary": "Against measurements on amorphous metals, this method's mean error, and its root-mean-square error in a change, were: density 3% high and 9% (31 cases); Young's modulus 9% low and 17% (58 cases, and 2 with no value). Over amorphous materials of all sorts, they were 1% high and 2% for 50 bond lengths, and 1% high and 13% for 53 coordination numbers. No formation energy or thermal conductivity was compared. Magnetisations were compared almost only for alloys rich in Fe, Co and Ni. The spins start parallel, so a dilute alloy can keep a moment here and really be no ferromagnet, as Co₄₅Y₅₅ did, with 0.12 T. Moduli for which DFT relaxed the atoms under strain, as here, weren't compared with measurements. In those that were, a learned potential proposed how the atoms shift, which relaxes them less fully, and so gives stiffer values. So this record's method is probably further below measured moduli, on average, than that comparison shows.", "properties": {"density": {"bar": "missed, with an error in a change of 9%, against a bar of 5.5% and 80% for predicting no change", "least_change_taken_as_resolved": "10%"}, "Young's modulus": {"bar": "unchecked", "least_change_taken_as_resolved": "22%"}}}, "caution": "Some of these results are doubtful; see the notes after them.", "density_g_per_cm3": {"mean": 15.023, "standard_error": 0.033, "cells": 6}, "youngs_modulus_gpa": {"mean": 191.845, "standard_error": 9.432, "cells": 4}, "mean_coordination": {"mean": 11.763, "standard_error": 0.04, "cells": 6}, "mean_bond_length_angstrom": {"mean": 2.783, "standard_error": 0.005, "cells": 6}, "formation_energy_ev_per_atom": {"mean": 0.103, "standard_error": 0.006, "cells": 6}, "reuss_lower_bound_on_youngs_modulus_gpa": 181.543, "neighbours": {"P": {"P": {"number": 0.048, "median_distance_angstrom": 2.373}, "Si": {"number": 0.095, "median_distance_angstrom": 2.398}, "W": {"number": 7.702, "median_distance_angstrom": 2.503}}, "Si": {"P": {"number": 0.083, "median_distance_angstrom": 2.398}, "Si": {"number": 0.896, "median_distance_angstrom": 2.744}, "W": {"number": 8.823, "median_distance_angstrom": 2.618}}, "W": {"P": {"number": 1.54, "median_distance_angstrom": 2.503}, "Si": {"number": 2.017, "median_distance_angstrom": 2.618}, "W": {"number": 9.438, "median_distance_angstrom": 2.947}}}, "notes_on_the_results": {"remarks": ["Cell 4 gave no elastic constants. An atom moved by over 0.15 Å under a strain of 1%, which doesn't count as elastic.", "Cell 5 gave no elastic constants. An atom moved by over 0.15 Å under a strain of 1%, which doesn't count as elastic.", "For Si–Si, over half of the pairs counted lie more than 0.4 Å beyond the sum of their covalent radii, so the figures may take in near contacts as well as bonds."]}, "run_times": ["tight r²SCAN relaxation in our DFT code, 6 runs (100 atoms): 23 to 52 s each on 16 vCPUs (AMD EPYC, Intel Xeon).", "r²SCAN relaxations in our DFT code at a strain of each sign, 27 runs (100 atoms): 42 to 117 s each on 16 vCPUs (AMD EPYC, Intel Xeon)."]}